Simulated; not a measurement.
{"material": "amorphous In₅₅Sn₄₅ oxide", "family": "amorphous oxide semiconductors", "design": {"base": "Sn", "second": "In", "second_percent": 55, "third": null, "third_percent": 0, "fourth": null, "fourth_percent": 0}, "nominal_atomic_percent": {"In": 20.18, "O": 63.3, "Sn": 16.51}, "method": "One cell of this glass, which learned potentials quenched from the melt and DFT then relaxed. One cell's values scatter about the glass's. Springs kept the hot anions from pairing. So fast a quench leaves more disorder than a real glass has, and the composition may really crystallise or unmix. VASP then calculated the cells in r²SCAN+rVV10 at one k-point, without spin. A cell counts as relaxed if no force is over 0.15 eV/Å. A learned potential proposes how the ions follow a strain or a field, and directions in which it slides are pinned. That can leave one cell's modulus a fifth too high. The moduli are Voigt's averages, an upper bound. Neighbours are counted within 1.32 times the cation's usual distance to its three nearest anions, and their means are over the cations. The mean bond length averages each kind of bond's median. The formation energy is from the elements' crystals and molecules, whose runs had their own cutoff and k-meshes, with no correction. The electrons' responses are plain r²SCAN's. ε∞ is from our DFT code, by perturbation theory on a 3×3×3 mesh, with the cells as VASP had relaxed them. The ions' part of κ is VASP's, with Born charges from a finite field at one k-point. The spectrum is VASP's, of independent electrons on a 3×3×3 mesh, with the empty bands raised by HSE06's shift. Tauc's line is fitted where α is 30,000 to 200,000 per cm, and no gap is given where it ends well below the cells' lowest transitions. The index is at 633 nm, from our DFT code's ε∞, with that spectrum's dispersion.", "check_against_measurements": {"summary": "Against measurements on dense films and bulk glasses of oxides and oxynitrides, this method's mean error, and its root-mean-square error in a change, were: density 1% low and 5% (45 cases); Young's modulus 18% low and 21% (29 cases); index 1% high and 3% (34 cases); dielectric constant κ 3% low and 37% (76 cases); Tauc gap 13% low and 23% (31 cases, and 1 with no value). Over amorphous materials of all sorts, they were 1% high and 2% for 50 bond lengths, and 1% high and 13% for 53 coordination numbers. No formation energy or thermal conductivity was compared. Those cases had ε∞ from VASP's finite field at one k-point, so the index and κ with our DFT code's ε∞ haven't been compared with measurements.", "properties": {"density": {"bar": "met", "least_change_taken_as_resolved": "12%"}, "Young's modulus": {"bar": "missed, with an error in a change of 21% (23% among films), against a bar of 11% and 64% for predicting no change", "least_change_taken_as_resolved": "26%"}, "refractive index": {"bar": "missed, with an error in a change of 4.1% among films, against a bar of 3.5% and 19% for predicting no change", "least_change_taken_as_resolved": "7%"}, "dielectric constant κ": {"bar": "missed, with an error in a change of 37% (45% among films), against a bar of 15% and 90% for predicting no change", "least_change_taken_as_resolved": "57%"}, "mean bond length": {"bar": "missed, with an error in a change of 2.7% among films, against a bar of 2% and 22% for predicting no change", "least_change_taken_as_resolved": "4%"}, "mean coordination number": {"bar": "missed, with an error in a change of 13% (15% among films), against a bar of 10% and 69% for predicting no change", "least_change_taken_as_resolved": "17%"}}}, "atoms_in_the_cell": {"In": 20, "O": 62, "Sn": 16}, "density_g_per_cm3": 6.424, "youngs_modulus_gpa": 107.319, "mean_coordination": 5.639, "mean_bond_length_angstrom": 2.101, "formation_energy_ev_per_atom": -1.756, "static_dielectric_constant": 15.015, "refractive_index": 2.11, "bulk_modulus_gpa": 104.345, "shear_modulus_gpa": 40.389, "electronic_dielectric_constant": 4.208, "hse06_gap_between_levels_at_gamma_ev": 2.277, "failures": [], "structure_from_the_learned_potential": {"cubic_cell_side_angstrom": 11.037, "positions_angstrom": {"In": [[6.407, 8.515, 3.738], [0.957, 9.62, 8.109], [3.735, 2.093, 3.211], [6.785, 3.935, 0.007], [6.491, 0.252, 5.479], [0.897, 5.412, 2.913], [6.683, 5.746, 7.69], [5.606, 10.239, 8.714], [6.232, 0.579, 1.832], [0.867, 2.888, 4.902], [9.353, 6.234, 1.122], [0.501, 8.363, 5.016], [0.001, 2.646, 8.206], [3.638, 5.303, 5.448], [2.643, 4.079, 8.634], [8.457, 8.342, 9.914], [6.289, 2.393, 8.094], [6.063, 3.455, 4.555], [3.576, 1.764, 10.705], [2.936, 9.813, 11.018]], "O": [[8.887, 2.334, 7.985], [10.787, 0.769, 8.995], [7.383, 9.967, 2.378], [9.918, 7.398, 5.784], [5.586, 4.921, 6.008], [9.092, 10.287, 10.231], [10.53, 1.86, 6.071], [10.169, 7.122, 10.463], [3.892, 11.029, 9.714], [7.269, 2.223, 1.252], [5.796, 1.344, 3.767], [4.74, 3.979, 3.033], [1.233, 7.362, 3.468], [4.353, 8.675, 7.764], [5.065, 8.187, 2.187], [7.945, 7.482, 8.045], [9.867, 6.254, 3.088], [7.755, 7.434, 0.647], [6.452, 9.137, 10.246], [8.24, 4.92, 6.521], [10.945, 3.355, 2.72], [4.788, 3.349, 0.035], [7.091, 2.237, 6.055], [1.733, 8.363, 6.606], [4.139, 2.591, 8.478], [0.394, 5.056, 0.758], [1.671, 7.597, 9.084], [1.411, 0.824, 1.067], [2.59, 9.591, 4.176], [4.001, 2.638, 5.336], [4.202, 0.72, 1.477], [2.605, 3.273, 1.657], [0.492, 4.633, 8.731], [6.906, 4.108, 9.0], [8.576, 4.383, 0.948], [1.897, 1.322, 3.856], [2.493, 10.794, 6.901], [7.444, 7.263, 5.01], [10.894, 10.178, 4.252], [1.801, 2.795, 7.048], [3.888, 7.329, 4.8], [1.063, 9.898, 10.144], [8.078, 3.951, 3.953], [5.185, 0.622, 7.107], [10.482, 10.274, 1.771], [5.532, 6.54, 9.293], [9.938, 9.709, 7.536], [10.378, 4.396, 5.261], [10.073, 1.999, 0.529], [1.724, 2.63, 10.089], [3.881, 8.016, 10.729], [7.412, 10.219, 7.34], [2.046, 4.524, 4.41], [3.273, 5.69, 7.477], [8.102, 9.894, 4.883], [8.905, 1.389, 3.564], [6.963, 0.862, 9.302], [2.185, 9.251, 1.749], [2.849, 6.148, 2.019], [5.726, 5.642, 0.917], [2.848, 5.459, 10.264], [5.277, 9.65, 5.077]], "Sn": [[5.766, 7.527, 0.229], [8.801, 0.304, 8.484], [8.958, 5.821, 4.833], [3.39, 1.528, 6.881], [3.634, 7.087, 8.898], [3.966, 4.741, 1.239], [0.808, 2.93, 0.875], [9.146, 10.512, 3.257], [8.93, 2.887, 2.248], [10.779, 0.111, 10.986], [8.484, 8.633, 6.499], [3.518, 9.134, 5.965], [3.134, 7.906, 2.968], [1.318, 10.707, 2.871], [0.81, 6.09, 10.062], [8.945, 3.066, 5.984]]}}, "structure_relaxed_by_dft": {"cubic_cell_side_angstrom": 11.027, "positions_angstrom": {"In": [[6.386, 8.461, 3.729], [0.992, 9.591, 8.118], [3.728, 2.074, 3.174], [6.778, 3.924, 0.015], [6.486, 0.254, 5.429], [0.896, 5.405, 2.922], [6.666, 5.742, 7.683], [5.604, 10.226, 8.688], [6.216, 0.534, 1.774], [0.875, 2.877, 4.893], [9.335, 6.238, 1.149], [0.476, 8.337, 5.056], [10.997, 2.663, 8.182], [3.635, 5.318, 5.434], [2.623, 4.089, 8.609], [8.447, 8.338, 9.922], [6.305, 2.4, 8.062], [6.047, 3.448, 4.534], [3.613, 1.775, 10.597], [2.985, 9.881, 0.046]], "O": [[8.842, 2.328, 7.938], [10.744, 0.82, 9.027], [7.374, 9.948, 2.411], [9.906, 7.362, 5.838], [5.571, 4.897, 6.012], [9.082, 10.28, 10.244], [10.516, 1.835, 6.053], [10.154, 7.121, 10.471], [3.868, 11.014, 9.629], [7.268, 2.194, 1.242], [5.763, 1.316, 3.701], [4.734, 3.982, 3.018], [1.253, 7.341, 3.527], [4.355, 8.663, 7.744], [5.044, 8.202, 2.167], [7.93, 7.472, 8.054], [9.86, 6.269, 3.116], [7.738, 7.435, 0.673], [6.446, 9.163, 10.259], [8.222, 4.884, 6.519], [10.938, 3.344, 2.73], [4.792, 3.335, 0.059], [7.073, 2.222, 6.006], [1.768, 8.341, 6.597], [4.142, 2.609, 8.454], [0.389, 5.046, 0.765], [1.647, 7.589, 9.072], [1.403, 0.826, 1.096], [2.657, 9.619, 4.145], [3.993, 2.614, 5.303], [4.178, 0.646, 1.384], [2.601, 3.282, 1.684], [0.471, 4.643, 8.719], [6.881, 4.116, 9.001], [8.562, 4.388, 0.958], [1.893, 1.315, 3.849], [2.49, 10.787, 6.869], [7.447, 7.249, 5.015], [10.895, 10.154, 4.265], [1.791, 2.783, 7.043], [3.925, 7.328, 4.77], [1.11, 9.933, 10.14], [8.076, 3.938, 3.941], [5.191, 0.621, 7.073], [10.453, 10.271, 1.781], [5.527, 6.558, 9.287], [9.953, 9.701, 7.55], [10.382, 4.384, 5.266], [10.062, 1.996, 0.55], [1.731, 2.632, 10.084], [3.869, 8.051, 10.711], [7.414, 10.209, 7.358], [2.045, 4.527, 4.421], [3.278, 5.701, 7.468], [8.124, 9.885, 4.908], [8.901, 1.389, 3.579], [6.943, 0.878, 9.311], [2.128, 9.215, 1.741], [2.824, 6.151, 2.004], [5.714, 5.65, 0.915], [2.842, 5.453, 10.257], [5.316, 9.614, 5.092]], "Sn": [[5.752, 7.534, 0.221], [8.785, 0.312, 8.502], [8.955, 5.807, 4.855], [3.393, 1.527, 6.861], [3.623, 7.1, 8.896], [3.955, 4.746, 1.236], [0.82, 2.918, 0.886], [9.14, 10.5, 3.278], [8.927, 2.869, 2.233], [10.776, 0.111, 10.986], [8.485, 8.632, 6.521], [3.533, 9.136, 5.943], [3.125, 7.905, 2.954], [1.314, 10.683, 2.885], [0.798, 6.089, 10.064], [8.93, 3.04, 5.923]]}}, "run_times": ["melt and quench on the learned potential PET-MAD-S 1.6, 6 runs (98 to 101 atoms): 7,139 to 14,833 s each on 4 vCPUs (Intel Xeon).", "r²SCAN response to a field in our DFT code, 4 runs (98 to 101 atoms): 29 to 34 s each on one H100."]}